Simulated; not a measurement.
{"property": "XPS core-level shifts at a defect", "host": "wurtzite AlN", "formula": "AlN", "space_group": "P6_3mc", "defect": "Ge on a site of Al next to an interstitial N", "symbol": "Ge_Al–N_i(-2)", "charge": -2, "series": ["Core-level shifts of Ge in wurtzite AlN", "Core-level shifts of the host's atoms around a guest on a site of Al next to an interstitial N in wurtzite AlN"], "method": "Every value is calculated by DFT, and not measured, in the plane-wave PAW program VASP 6.6.1. The cell has 160 sites, on a lattice from r²SCAN in our DFT code, with one mean-value k-point, a cutoff of 410 eV, a finer grid for the density than usual and the PAW files Al_GW, Ge_d_GW and N. The start is the lowest state of this charge in an earlier search of many sites, shapes and spins, in r²SCAN and HSE06. Its relaxation is in the meta-GGA r²SCAN, as a closed shell. That state's bonds, charges and core levels are used to choose at most three atoms, within 5.5 Å of the defect. On that structure, r²SCAN, the screened hybrid HSE06 and the GGA PBEsol give each one's binding energy as the difference of two total energies (ΔSCF), without and with a whole core hole. Its electron leaves the cell, the valence electrons relax, and the atoms and the other core electrons are held. The hole has no spin, and there is no spin–orbit coupling. Such an energy holds a constant of the PAW file, so only its shift is given, from a reference in the same supercell. Our own code aligns each cell with the perfect one by its far atoms' core levels, and takes out the potential of a charged defect's images, as Kumagai and Oba's point charges (Phys. Rev. B 89, 195205) in the crystal's calculated static permittivity. Bader charges are from critic2, with the smooth valence density summed in the whole density's basins, so they can differ from all-electron ones. The warm-ups start from neutral atoms' density, which in a charged cell draws a harmless warning from VASP's mixer (BRMIX).", "definitions": "A positive shift is to a higher binding energy. It's that between two peaks of one sample, with one Fermi level, in the limit of few defects. A defect that moves the Fermi level also moves all the peaks together, which isn't counted. A charged defect's own potential is counted, with no screening by free carriers or by a nearby defect of the other sign. The initial-state part is from the Kohn–Sham core level in the ground state, and the screening part is the rest, which is negative where the electrons screen the hole better than at the reference. The final state is the one that an SCF with a closed shell reached, and there are no satellites, widths or intensities. Few atoms lie beside a dilute defect, so a shift doesn't show that its peak could be seen. A small v is a vacancy.", "lab_check": "This method missed its lab check, whose mark was a mean miss of 25%. On 36 shifts of a host's atom with one or two known bonds changed, r²SCAN's mean miss was 0.63 eV, or 56% of the measured shifts' mean size (59% in HSE06 and 52% in PBEsol). Of the 34 that were measured at 0.3 eV or more, it gave 33 the right sign and 1 almost no shift, but it gave the smaller shift of Si–H in silicon the wrong sign. All are lines of O, C, Si, Ge or As, so no metal's line was checked, and none was measured at a lone defect in a bulk crystal. They are of the same bond at a surface, at an interface or in a film, where its strain, screening and charge differ. Our shift was too large in 13 of the 14 where our defect was charged (mostly O–H), and too small in 15 of the 22 where it was neutral. On 6 shifts between two forms of a guest, mostly in heavily doped or implanted samples, r²SCAN's mean miss was 2.55 eV (89%), with every sign right. Most of that miss is from two shifts in SiO₂ between forms of opposite charge, which it made about 2.5 times too large.", "known_error": "In our tests in r²SCAN, a cell about twice as large moved 35 shifts at 16 charged defects by a mean 0.02 eV (1.5% of their mean size) and at most 0.08, and 12 shifts at 6 neutral ones by a mean 0.04 eV (6%) and at most 0.15, at a deep defect in silicon. A cutoff of 600 eV with harder PAW files for the light elements moved 20 shifts by a mean 0.01 eV (0.7%). Like atoms' core levels in the perfect cells differ by up to 0.04 eV, and mostly by under 0.01, so a shift of under 0.1 eV means little. Searching 61 defects again, with three times the random moves, found a lower state at 7 of their 183 stable charges (4%).", "notes": ["In our tests on a few gas molecules, the frozen core of this PAW file for Al put two Al 2p shifts a mean 0.15 eV (12%) off all-electron ΔSCF's in PySCF."], "lines": [{"line": "Ge 2p", "atom": "Ge2", "which": "the defect's own Ge", "neighbours_in_r²SCAN": "4 N at 1.76 to 1.91 Å", "Bader_charge_in_r²SCAN_e": 1.95, "against": "the line of Ge_Al(+1) in the same crystal", "shift_eV": {"r²SCAN": -2.04, "HSE06": -2.03, "PBEsol": -1.98}, "agreement_between_methods": "The three methods agree on the sign. They span 0.06 eV, or 3% of their mean size.", "parts_in_r²SCAN_eV": {"initial_state": -1.92, "screening": -0.12}, "alignment_and_images_included_in_r²SCAN_eV": -1.14, "reference_sites_in_r²SCAN": [{"neighbours": "4 N at 1.87 to 1.88 Å", "Bader_charge_e": 2.03}]}, {"line": "N 1s", "atom": "N1", "which": "part of the defect itself, on no site of N's own or sharing one", "neighbours_in_r²SCAN": "1 Ge at 1.76 Å and 4 Al at 2.03 to 2.09 Å", "Bader_charge_in_r²SCAN_e": -2.05, "against": "the line of N in the perfect crystal", "shift_eV": {"r²SCAN": -2.42, "HSE06": -2.41, "PBEsol": -2.25}, "agreement_between_methods": "The three methods agree on the sign. They span 0.17 eV, or 7% of their mean size.", "parts_in_r²SCAN_eV": {"initial_state": -2.09, "screening": -0.33}, "alignment_and_images_included_in_r²SCAN_eV": -0.73, "reference_sites_in_r²SCAN": [{"neighbours": "4 Al at 1.89 to 1.90 Å", "Bader_charge_e": -2.41}]}, {"line": "Al 2p", "atom": "Al6", "which": "the Al whose bonds the defect changes most, or one of several such, which is on or near a site of its own, 2.0 Å from the nearest part of the defect", "neighbours_in_r²SCAN": "5 N at 1.85 to 2.03 Å", "Bader_charge_in_r²SCAN_e": 2.43, "against": "the line of Al in the perfect crystal", "shift_eV": {"r²SCAN": -1.37, "HSE06": -1.38, "PBEsol": -1.35}, "agreement_between_methods": "The three methods agree on the sign. They span 0.03 eV, or 2% of their mean size.", "parts_in_r²SCAN_eV": {"initial_state": -1.27, "screening": -0.1}, "alignment_and_images_included_in_r²SCAN_eV": -0.71, "reference_sites_in_r²SCAN": [{"neighbours": "4 N at 1.89 to 1.90 Å", "Bader_charge_e": 2.41}]}], "structure_in_r²SCAN": {"shape": "One N lies between the sites, with 1 Ge at 1.76 Å, 4 Al at 2.03 to 2.09 Å and 5 N at 2.37 to 2.54 Å. One Ge lies on a 4-fold site of Al, with 4 N at 1.76 to 1.91 Å. Those two atoms are 1.76 Å apart. Of the host's other atoms, these have drawn together: Al–N from 3.08 to 1.91 Å.", "largest_force_eV_per_Å": 0.02, "triplet_above_the_closed_shell_at_this_structure_and_k_point_eV": 3.37, "nearest_and_most_shifted_atoms": {"columns": "atom, x, y and z (Å from the defect's middle), Bader charge (e), and initial-state shift (eV; Al 2p, Ge 2p and N 1s) from its own site in the perfect crystal, or for one of the defect's own atoms from its reference", "rows": ["N1 -0.518 -0.302 0.647 -2.05 -2.09", "Ge2 0.519 0.302 -0.647 +1.95 -1.92", "N3 2.138 1.238 -0.988 -2.14 +0.40", "N4 0.705 -1.503 -1.220 -2.16 -0.70", "N5 -0.955 1.369 -1.215 -2.16 -0.67", "Al6 0.493 -1.310 2.083 +2.43 -1.27", "Al7 -0.886 1.089 2.084 +2.43 -1.26", "Al8 -0.905 -2.133 -0.238 +2.43 -0.75", "Al9 -2.308 0.291 -0.245 +2.43 -0.72", "N10 0.816 0.472 2.451 -2.37 -3.16", "N11 -2.645 0.347 1.648 -2.38 -1.57", "N12 -1.034 -2.466 1.654 -2.38 -1.57", "Al13 -2.535 -1.457 2.160 +2.41 -1.00", "N14 -2.512 -1.446 -1.007 -2.41 -1.09", "N15 0.618 0.365 -3.541 -2.41 -0.51", "Al16 2.163 1.253 -2.929 +2.41 -0.32", "Al17 2.309 1.349 2.316 +2.40 -1.48", "N18 0.588 -1.531 4.084 -2.40 -1.57", "N19 -1.027 1.285 4.087 -2.40 -1.58", "N20 2.372 1.388 4.226 -2.41 -1.52"]}, "references": {"Ge_Al(+1)": "One Ge lies on a 4-fold site of Al, with 4 N at 1.87 to 1.88 Å."}, "primitive_cell_Å": ["3.1071 0.0000 0.0000", "-1.5536 2.6908 0.0000", "0.0000 0.0000 4.9789"], "supercell_matrix": [[-4, 0, 0], [1, -2, 2], [2, 5, 0]], "nearest_image_Å": 12.4}, "run_times": ["r²SCAN relaxation in VASP, with core levels and a triplet's single point, 2 runs (160 to 161 atoms): 377 to 490 s each on 16 vCPUs (AMD EPYC).", "r²SCAN relaxation of the perfect cell in VASP, with core levels (160 atoms): 212 s on 16 vCPUs (AMD EPYC).", "r²SCAN single point in VASP, and its Bader charges in critic2, 3 runs (160 to 161 atoms): 306 to 461 s each on 16 vCPUs (AMD EPYC, Intel Xeon).", "r²SCAN single points without a core hole and with each, in VASP, from a semilocal warm-up, 4 runs (160 to 161 atoms): 349 to 930 s each on 16 vCPUs (AMD EPYC, Intel Xeon).", "HSE06 single point without a core hole, in VASP, from a semilocal warm-up, 3 runs (160 to 161 atoms): 705 to 840 s each on 16 vCPUs (AMD EPYC).", "HSE06 single point with a core hole, in VASP, from a semilocal warm-up, 6 runs (160 to 161 atoms): 332 to 819 s each on 16 vCPUs (AMD EPYC, Intel Xeon).", "PBEsol single points without a core hole and with each, in VASP, from a semilocal warm-up, 4 runs (160 to 161 atoms): 110 to 316 s each on 16 vCPUs (AMD EPYC).", "PBEsol single point without a core hole, in VASP, from a semilocal warm-up (160 atoms): 184 s on 16 vCPUs (AMD EPYC)."]}